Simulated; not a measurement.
{"subject": "a clean grain boundary", "material": "Cu (fcc)", "boundary": "Σ43 (761)[-111] symmetric tilt boundary", "method": "Plane-wave PAW DFT in our DFT code, at 0 K, without vibrations or spin–orbit coupling. The cell is a periodic bicrystal of 124 atoms, with two equivalent boundaries about 12 Å apart. r²SCAN relaxed its atoms (to 0.01 eV/Å, from a shaken start in place of the program's test for saddles) and its third vector, with the other two held at r²SCAN's bulk lattice. The boundary's energy is the bicrystal's excess over the perfect crystal, on the same k-points in the plane. The work of separation is the energy to part one boundary into two faces in the same repeat, so it has no plastic work and no larger reconstruction. The faces are as the cut leaves them, and may keep part of the boundary. r²SCAN relaxed the faces on a coarser mesh, and their energy is on the bicrystal's. The values in PBEsol and RPBE are single points on r²SCAN's structures, scaled evenly to each method's own bulk volume. The bicrystal's mesh has 56 k-points, a Gaussian smearing of 0.15 eV is extrapolated to none, and the smooth cutoff's middle is 450 eV in r²SCAN, 450 eV in PBEsol and 450 eV in RPBE. The search for lower electronic states was on for these energies.", "search": "Potentials only proposed the structures. 5,509 trials, many with annealing, varied the grains' slide and the boundary's number of atoms, in repeats of up to 2 coincidence cells. Most ran on the learned potential NEP89, and the learned potential PET-MAD ranked the best. The first two searches, which were independent, ended on the same energy. r²SCAN relaxed 4 candidates, and this is the lowest that ended soundly, or the simplest within 0.003 J/m² plus 0.7% of it. The cut is the weakest that the potential found among 122 flat and wavy ones, with the two weakest compared in r²SCAN.", "lab_check": "This sort missed its lab check, of clean boundaries in metals. The median of three of our higher-energy boundaries stood for a polycrystal. The energies were measured hot, and ours are at 0 K. Works of separation are unchecked.", "our_tests": "These are of samples from all our crystals. Of 62 boundaries searched again, about three times as long and from other seeds, 4 fell by 3 to 5% in energy and no other by over 1%. In 30, grains 1.7 times as thick changed the energy by 1.3% on average (at most 6.5%), and the excess volume by 0.03 Å (10% of its mean). Relaxing 13 again, with no symmetry and the program's own tolerances and test for saddles, left 12 within 0.5%, while one grain of the other transformed. On six, VASP's r²SCAN was within 3% of our DFT code's in the work of separation, and in the energy within 4%, or 0.003 J/m² for a twin of 0.02.", "geometry": {"relation": "The upper grain is the lower one turned by 180° about the boundary's normal.", "disorientation_deg": 15.2, "lower_grain's_directions": {"x": "[-111]", "y": "[5 -8 13]"}, "r²SCAN_lattice_constants_A": [3.576, 3.576, 3.576], "in_series": ["symmetric tilt about [-111], at 15.2° (the tilt angle, which is 0° on (110))"]}, "boundary_energy_J_m2": {"r²SCAN": 0.727, "PBEsol": 0.756, "RPBE": 0.591}, "work_of_separation_J_m2": {"r²SCAN": 3.03, "PBEsol": 3.19, "RPBE": 2.13}, "agreement": "The methods agree on the sign of the boundary's energy, and span 23% of r²SCAN's value. The methods agree on the sign of the work of separation, and span 35% of r²SCAN's value.", "r²SCAN_form": {"about": "A bond joins atoms within 3.05 Å. An atom is disturbed if its nearest shells, of twelve or more atoms, lie, as a root mean square, over a tenth of the shortest bond from their places in either grain. A hole's radius is the distance from its middle to the nearest nucleus. Counts are for one boundary.", "excess_volume_A3_per_A2": 0.22, "repeat_in_coincidence_cells": 1, "repeat's_area_A2": 59.3, "the_boundary's_plane_is": "a mirror", "disturbed_atoms_per_nm2": 33.7, "net_bonds_missing_per_nm2": 6.7, "bonds_cut_in_separation_per_nm2": 60.7, "shortest_distances_A": {"bicrystal": {"Cu–Cu": 2.26}, "bulk": {"Cu–Cu": 2.53}}, "roomiest_hole's_radius_A": {"bicrystal": 2.01, "bulk": 1.79}}, "r²SCAN_sites": {"about": "The 12 most disturbed of the boundary's unlike sites, and then the bulk's.", "columns": ["element", "height_over_the_boundary_A", "in_each_repeat", "bonds", "shortest_bond_A", "mean_bond_A", "voronoi_volume_A3", "bader_charge_e"], "rows": [["Cu", 0.0, 1, 12, 2.35, 2.54, 11.3, -0.03], ["Cu", 1.13, 2, 10, 2.26, 2.47, 11.6, -0.04], ["Cu", 0.0, 1, 12, 2.4, 2.63, 12.7, 0.03], ["Cu", 1.54, 2, 12, 2.46, 2.66, 13.3, 0.05], ["Cu", 1.19, 2, 11, 2.39, 2.48, 11.3, -0.03], ["Cu", 2.35, 2, 11, 2.35, 2.49, 11.2, -0.02], ["Cu", 0.0, 1, 12, 2.54, 2.59, 12.2, -0.01], ["Cu", 1.48, 2, 12, 2.4, 2.6, 12.3, 0.0], ["Cu", 0.0, 1, 12, 2.52, 2.56, 11.8, 0.01], ["Cu", 0.0, 1, 12, 2.46, 2.51, 11.2, 0.0], ["Cu", 0.0, 1, 12, 2.52, 2.53, 11.5, 0.0], ["Cu", 3.41, 2, 12, 2.31, 2.56, 11.6, -0.01], ["Cu", "bulk", null, 12, 2.53, 2.53, 11.4, 0.0]]}, "r²SCAN_other_forms": [{"repeat_in_coincidence_cells": 1, "boundary_energy_J_m2": 0.721, "excess_volume_A3_per_A2": 0.17}, {"repeat_in_coincidence_cells": 1, "boundary_energy_J_m2": 0.73, "excess_volume_A3_per_A2": 0.21}], "r²SCAN_structure": {"about": "The relaxed bicrystal, in Cartesian Å. One boundary lies at z = 12.17, and the other at about 0.", "cell": [[6.193, 0.0, 0.0], [2.064, 9.572, 0.0], [0.0, 0.0, 24.341]], "atoms": ["Cu 6.33 0.65 0.00", "Cu 3.94 6.34 0.00", "Cu 6.19 5.02 0.00", "Cu 4.25 2.12 0.00", "Cu 2.15 3.57 0.00", "Cu 4.32 8.71 0.00", "Cu 2.17 7.97 1.13", "Cu 6.32 9.45 1.19", "Cu 2.19 1.34 1.25", "Cu 6.30 2.81 1.29", "Cu 4.18 4.24 1.35", "Cu 1.98 5.60 1.48", "Cu 6.02 7.03 1.54", "Cu 4.20 8.60 2.35", "Cu 6.29 0.52 2.46", "Cu 4.24 1.98 2.53", "Cu 2.15 3.41 2.64", "Cu 6.18 4.84 2.74", "Cu 4.01 6.23 2.89", "Cu 2.00 7.68 3.41", "Cu 6.23 9.17 3.57", "Cu 2.16 1.10 3.74", "Cu 6.30 2.57 3.85", "Cu 4.18 3.99 4.00", "Cu 2.02 5.36 4.18", "Cu 6.07 6.80 4.32", "Cu 4.08 8.26 4.71", "Cu 6.23 0.18 4.88", "Cu 4.22 1.66 5.02", "Cu 2.16 3.10 5.24", "Cu 6.21 4.53 5.38", "Cu 4.05 5.92 5.56", "Cu 1.96 7.34 5.82", "Cu 6.15 8.82 5.98", "Cu 2.10 0.75 6.19", "Cu 6.30 2.23 6.35", "Cu 4.20 3.65 6.61", "Cu 2.05 5.04 6.79", "Cu 6.10 6.47 6.93", "Cu 4.03 7.91 7.15", "Cu 2.03 9.39 7.29", "Cu 4.18 1.31 7.46", "Cu 2.19 2.78 7.85", "Cu 6.24 4.21 7.99", "Cu 4.08 5.59 8.17", "Cu 1.96 7.00 8.32", "Cu 6.10 8.47 8.43", "Cu 2.02 0.40 8.60", "Cu 6.26 1.90 8.76", "Cu 4.25 3.34 9.28", "Cu 2.08 4.73 9.43", "Cu 6.11 6.17 9.53", "Cu 4.01 7.59 9.64", "Cu 1.97 9.06 9.71", "Cu 4.06 0.97 9.82", "Cu 2.24 2.54 10.63", "Cu 6.27 3.97 10.70", "Cu 4.08 5.33 10.82", "Cu 1.96 6.76 10.88", "Cu 6.07 8.23 10.92", "Cu 1.93 0.12 10.98", "Cu 6.09 1.60 11.04", "Cu 1.93 8.92 12.17", "Cu 4.31 3.23 12.17", "Cu 2.07 4.55 12.17", "Cu 4.01 7.45 12.17", "Cu 6.11 6.00 12.17", "Cu 3.94 0.86 12.17", "Cu 6.09 1.60 13.30", "Cu 1.93 0.12 13.36", "Cu 6.07 8.23 13.42", "Cu 1.96 6.76 13.46", "Cu 4.08 5.33 13.52", "Cu 6.27 3.97 13.65", "Cu 2.24 2.54 13.72", "Cu 4.06 0.97 14.52", "Cu 1.97 9.06 14.63", "Cu 4.01 7.59 14.70", "Cu 6.11 6.17 14.81", "Cu 2.08 4.73 14.91", "Cu 4.25 3.34 15.06", "Cu 6.26 1.90 15.59", "Cu 2.02 0.40 15.74", "Cu 6.10 8.47 15.91", "Cu 1.96 7.00 16.02", "Cu 4.08 5.59 16.17", "Cu 6.24 4.21 16.35", "Cu 2.19 2.78 16.49", "Cu 4.18 1.31 16.88", "Cu 2.03 9.39 17.05", "Cu 4.03 7.91 17.19", "Cu 6.10 6.47 17.41", "Cu 2.05 5.04 17.55", "Cu 4.20 3.65 17.73", "Cu 6.30 2.23 17.99", "Cu 2.10 0.75 18.15", "Cu 6.15 8.82 18.36", "Cu 1.96 7.34 18.52", "Cu 4.05 5.92 18.78", "Cu 6.21 4.53 18.96", "Cu 2.16 3.10 19.10", "Cu 4.22 1.66 19.32", "Cu 6.23 0.18 19.46", "Cu 4.08 8.26 19.63", "Cu 6.07 6.80 20.02", "Cu 2.02 5.36 20.16", "Cu 4.18 3.99 20.34", "Cu 6.30 2.57 20.49", "Cu 2.16 1.10 20.60", "Cu 6.23 9.17 20.77", "Cu 2.00 7.68 20.93", "Cu 4.01 6.23 21.45", "Cu 6.18 4.84 21.60", "Cu 2.15 3.41 21.70", "Cu 4.24 1.98 21.81", "Cu 6.29 0.52 21.88", "Cu 4.20 8.60 21.99", "Cu 6.02 7.03 22.80", "Cu 1.98 5.60 22.87", "Cu 4.18 4.24 22.99", "Cu 6.30 2.81 23.05", "Cu 2.19 1.34 23.09", "Cu 6.32 9.45 23.15", "Cu 2.17 7.97 23.21"]}, "run_times": ["search for the boundary's low forms, on the learned potential NEP89 (in LAMMPS) and the learned potential PET-MAD, 4 runs: 1,428 to 1,915 s each on 16 vCPUs (AMD EPYC).", "r²SCAN relaxation of the bulk, in our DFT code (1 atoms): 13 s on 16 vCPUs (AMD EPYC).", "r²SCAN relaxation of one form of the boundary, with single points of it and of the perfect crystal, in our DFT code, 2 runs (130 to 238 atoms): 483 to 992 s each on 32 vCPUs (AMD EPYC).", "r²SCAN relaxation of one form of the boundary, with single points of it and of the perfect crystal, in our DFT code, 2 runs (120 to 124 atoms): 492 to 693 s each on 16 vCPUs (AMD EPYC).", "r²SCAN single points of the bicrystal and the perfect crystal, in our DFT code, 3 runs (120 to 130 atoms): 1,023 to 1,593 s each on 32 vCPUs (AMD EPYC).", "search for the weakest cut, on the learned potential PET-MAD (124 atoms): 109 s on 16 vCPUs (AMD EPYC).", "r²SCAN relaxation and single point of the cleaved cell, in our DFT code, 2 runs (124 atoms): 1,311 to 2,217 s each on 32 vCPUs (Intel Xeon).", "PBEsol relaxation of the bulk, in our DFT code (1 atoms): 12 s on 16 vCPUs (AMD EPYC).", "PBEsol single points of the bicrystal and the perfect crystal, in our DFT code (124 atoms): 773 s on 16 vCPUs (Intel Xeon).", "PBEsol single point of the cleaved cell, in our DFT code (124 atoms): 587 s on 32 vCPUs (AMD EPYC).", "RPBE relaxation of the bulk, in our DFT code (1 atoms): 13 s on 16 vCPUs (AMD EPYC).", "RPBE single points of the bicrystal and the perfect crystal, in our DFT code (124 atoms): 953 s on 16 vCPUs (Intel Xeon).", "RPBE single point of the cleaved cell, in our DFT code (124 atoms): 639 s on 32 vCPUs (AMD EPYC)."]}